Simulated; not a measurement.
{"material": "LaB₆ on O-terminated diamond(110)", "family": "contacts to diamond", "design": {"semiconductor": "diamond", "face": "(110)", "contact": "LaB6", "termination": "O"}, "name": "LaB₆ on O-terminated diamond(110)", "semiconductor": "diamond", "semiconductor_face": "(110)", "contact": "LaB6", "contact_structure": "relaxed from COD 2104747", "contact_space_group": "Pm-3m", "spin": "none, so any magnetic order is left out", "terminating_element": "O", "segregated_element": null, "method": "Periodic cells of alternating semiconductor and contact, each with two interfaces and its own orientation of the contact, which takes the strain. The learned potential PET-MAD chose each cell's endings and arrangement. Our DFT code then relaxed all but the semiconductor's middle in r²SCAN (PAW, 480 eV). A barrier joins r²SCAN's Fermi level to the bulk's HSE06 band edges through the electrostatic potential in that middle, with spin–orbit coupling in the valence edge. It and the interface energy are means of the cell's two interfaces. The interface energy is against the bulk semiconductor and the strained contact, whose strain energy is the learned potential's, at the chemical potentials given, which are in the middle of any range that is left free, and against the pure element for any added atoms. That with no reservoir has each cell at the potentials that favour it least, of those that the two crystals allow. A relaxation has settled once its forces are under 0.12 eV/Å and the next step promises under 0.03 eV, or once they are under 0.35 eV/Å and two steps have gained under 0.03 eV.", "check_against_measurements": {"summary": "This method failed its comparison with measurements on such contacts. Against published hole barriers of 38 contacts on bare or terminated diamond, it was 0.62 eV off (root mean square), and 0.31 eV too high on average. The difference between two contacts or terminations was 0.66 eV off, which ties with the 0.67 eV of predicting none. Compounds and interface energies are unchecked. That comparison came before terminated faces were made to keep their order, and a rerun of most of those cases was no better. The calculated gap is 5.30 eV, against a measured 5.47 (as quoted by Baumann and Nemanich, Journal of Applied Physics 83, 2072, 1998). So these values are this method's, and aren't known to be a real contact's.", "properties": {}}, "notes": ["with one cell, the barrier is that of the arrangement found, and another search could give a different one", "the interface energy includes the added atoms' binding, against their own gas or crystal, so it can be negative", "every interface is clean and at 0 K; the search lets the outer 3 to 4 Å of each crystal mix, which for a reactive metal can take up most or all of the contact, as that may be only 11 Å thick", "the search is short and can miss the lowest arrangement, and the barriers have no image lowering or band bending", "the k-mesh is shifted to leave out the zone's centre, so states at a band's very edge aren't sampled; a negative barrier means that the Fermi level lies in the band, and its size is rough", "VASP supplied the band edges' small steps from the k-mesh to the true extrema, and the spin–orbit shift", "each face has one terminating atom for each of its outer atoms, and the search favoured arrangements that keep that layer on it under the contact"], "electron_barrier_eV": 1.79, "hole_barrier_eV": 3.5, "hse06_band_gap_eV": 5.3, "interface_energy_J_per_m2": -2.64, "interface_energy_with_no_reservoir_J_per_m2": -1.98, "values_are": "means over the cells", "cells_without_a_result": 0, "barrier_standard_error_eV": 0.52, "barrier_standard_error_is": "from the 0.52 eV by which such a contact's cells usually scatter", "chemical_potentials_against_the_elements_eV": {"C": 0.0, "La": -2.2, "B": -0.37}, "cells": [{"contact_face": "(100)", "contact_strains_percent": [5.0, -1.0], "area_angstrom2": 53.8, "formula": "C168B60La12O24", "electron_barrier_eV": 1.79, "hole_barrier_eV": 3.5, "interface_energy_J_per_m2": -2.64, "rough_electron_barriers_at_the_semiconductors_upper_and_lower_faces_from_the_field_in_its_middle_eV": [2.29, 1.3], "k_mesh": [6, 2, 1], "largest_force_eV_per_angstrom": 0.258, "relaxation_settled": true, "thickest_mixed_layer_angstrom": 0.0, "contact_atoms": 72, "contact_atoms_over_3.6_angstrom_from_the_semiconductors": 60, "structure_from_the_learned_potential": {"lattice_angstrom": [[2.518, 3.561, 0.0], [-10.071, 7.121, 0.0], [-0.594, -0.558, 34.735]], "species": ["B", "B", "B", "B", "B", "B", "B", "B", "B", "B", "B", "B", "B", "B", "B", "La", "La", "La", "B", "B", "B", "O", "O", "O", "O", "O", "O", "O", "O", "O", "O", "O", "O", "C", "C", "C", "C", "C", "C", "C", "C", "C", "C", "C", "C", "C", "C", "C", "C", "C", "C", "C", "C", "C", "C", "C", "C", "C", "C", "C", "C", "C", "C", "C", "C", "C", "C", "C", "C", "C", "C", "C", "C", "C", "C", "C", "C", "C", "C", "C", "C", "C", "C", "C", "C", "C", "C", "C", "C", "C", "C", "C", "C", "C", "C", "C", "C", "C", "C", "C", "C", "C", "C", "C", "C", "C", "C", "C", "C", "C", "C", "C", "C", "C", "C", "C", "C", "C", "C", "C", "C", "C", "C", "C", "C", "C", "C", "C", "C", "C", "C", "C", "C", "C", "C", "C", "C", "C", "C", "C", "C", "C", "C", "C", "C", "C", "C", "C", "C", "C", "C", "C", "C", "C", "C", "C", "C", "C", "C", "C", "C", "C", "C", "C", "C", "C", "C", "C", "C", "C", "C", "C", "C", "C", "C", "C", "C", "C", "C", "C", "C", "C", "C", "C", "C", "C", "C", "C", "C", "C", "C", "C", "C", "C", "C", "C", "C", "C", "C", "C", "C", "O", "O", "O", "O", "O", "O", "O", "O", "O", "O", "O", "O", "B", "B", "B", "La", "La", "La", "B", "B", "B", "B", "B", "B", "B", "B", "B", "B", "B", "B", "B", "B", "B", "B", "B", "B", "La", "La", "La", "B", "B", "B", "B", "B", "B", "B", "B", "B", "B", "B", "B", "B", "B", "B", "B", "B", "B", "La", "La", "La", "B", "B", "B"], "cartesian_positions_angstrom": [[1.057, 3.238, -12.074], [-0.689, 2.893, -12.069], [-2.032, 3.835, -12.037], [-2.295, 5.585, -12.017], [-0.44, 1.13, -12.05], [-8.776, 8.588, -11.985], [-3.768, 3.491, -11.977], [-7.195, 5.816, -11.91], [-7.453, 7.598, -11.917], [-4.054, 5.226, -11.909], [-5.707, 7.92, -11.874], [-5.449, 6.168, -11.849], [0.268, 2.251, -10.801], [-2.923, 4.54, -10.74], [-6.534, 6.878, -10.621], [-6.907, 9.909, -10.236], [-0.136, 5.174, -10.175], [-3.369, 7.268, -9.949], [0.358, 2.335, -9.141], [-6.718, 6.572, -8.94], [-2.833, 4.569, -8.904], [-8.806, 8.681, -8.491], [-2.978, 3.26, -8.454], [-6.187, 5.426, -8.428], [-3.898, 5.352, -8.409], [-1.617, 4.941, -8.281], [-0.314, 3.086, -8.221], [-7.632, 6.957, -7.994], [-2.65, 7.176, -7.864], [2.04, 3.884, -7.735], [-6.829, 9.176, -7.682], [-5.302, 7.53, -7.673], [-2.034, 1.684, -7.602], [-2.833, 2.733, -7.172], [1.228, 1.857, -6.991], [-1.505, 5.44, -6.975], [-3.874, 5.566, -6.976], [-7.734, 9.922, -6.939], [-0.046, 2.569, -6.928], [-6.187, 5.519, -6.914], [-5.874, 8.619, -6.914], [-0.974, 1.389, -6.91], [-2.648, 6.35, -6.838], [-7.441, 6.226, -6.828], [-5.06, 6.419, -6.768], [-2.564, 3.574, -5.8], [-1.317, 4.454, -5.769], [-3.823, 4.484, -5.737], [-0.05, 3.54, -5.718], [-8.799, 7.985, -5.711], [-7.533, 7.132, -5.638], [-6.267, 4.496, -5.632], [-5.06, 3.611, -5.61], [1.278, 4.348, -5.604], [-7.515, 10.61, -5.598], [-6.257, 8.004, -5.584], [-5.002, 7.16, -5.521], [-2.54, 2.657, -4.479], [-1.279, 5.336, -4.442], [-0.024, 2.659, -4.428], [1.255, 1.776, -4.425], [-1.273, 1.762, -4.422], [-3.765, 5.345, -4.415], [-2.52, 6.249, -4.394], [-7.538, 9.766, -4.379], [-6.283, 5.372, -4.386], [-7.549, 6.246, -4.376], [-6.287, 8.907, -4.376], [-5.013, 6.238, -4.355], [-7.553, 7.121, -3.147], [-6.294, 8.011, -3.147], [-2.518, 7.121, -3.147], [-3.777, 4.451, -3.147], [-5.036, 7.121, -3.147], [-3.777, 8.011, -3.147], [-2.518, 3.561, -3.147], [-1.259, 4.451, -3.147], [-7.553, 10.682, -3.147], [-8.812, 8.011, -3.147], [0.0, 3.561, -3.147], [-1.259, 0.89, -3.147], [-6.294, 8.902, -1.888], [-7.553, 6.231, -1.888], [-3.777, 5.341, -1.888], [-2.518, 6.231, -1.888], [-6.294, 5.341, -1.888], [-5.036, 6.231, -1.888], [-1.259, 5.341, -1.888], [-2.518, 2.67, -1.888], [-8.812, 8.902, -1.888], [-7.553, 9.792, -1.888], [-1.259, 1.78, -1.888], [0.0, 2.67, -1.888], [-7.553, 7.121, -0.629], [-6.294, 8.011, -0.629], [-2.518, 7.121, -0.629], [-3.777, 4.451, -0.629], [-5.036, 7.121, -0.629], [-3.777, 8.011, -0.629], [-2.518, 3.561, -0.629], [-1.259, 4.451, -0.629], [-7.553, 10.682, -0.629], [-8.812, 8.011, -0.629], [0.0, 3.561, -0.629], [1.259, 4.451, -0.629], [-6.294, 8.902, 0.629], [-7.553, 6.231, 0.629], [-3.777, 5.341, 0.629], [-2.518, 6.231, 0.629], [-6.294, 5.341, 0.629], [-5.036, 6.231, 0.629], [-1.259, 5.341, 0.629], [-2.518, 2.67, 0.629], [-8.812, 8.902, 0.629], [-7.553, 9.792, 0.629], [-1.259, 1.78, 0.629], [0.0, 2.67, 0.629], [-7.553, 7.121, 1.888], [-6.294, 8.011, 1.888], [-2.518, 7.121, 1.888], [-3.777, 4.451, 1.888], [-5.036, 7.121, 1.888], [-3.777, 8.011, 1.888], [-2.518, 3.561, 1.888], [-1.259, 4.451, 1.888], [-7.553, 10.682, 1.888], [-8.812, 8.011, 1.888], [0.0, 3.561, 1.888], [1.259, 4.451, 1.888], [-6.294, 8.902, 3.147], [-7.553, 6.231, 3.147], [-3.777, 5.341, 3.147], [-2.518, 6.231, 3.147], [-6.294, 5.341, 3.147], [-5.036, 6.231, 3.147], [-1.259, 5.341, 3.147], [-2.518, 2.67, 3.147], [-8.812, 8.902, 3.147], [-7.553, 9.792, 3.147], [-1.259, 1.78, 3.147], [0.0, 2.67, 3.147], [-1.251, 4.453, 4.392], [1.258, 4.447, 4.4], [-3.768, 4.456, 4.4], [-5.043, 7.121, 4.394], [-3.778, 8.008, 4.396], [-6.307, 8.003, 4.403], [-8.818, 8.005, 4.404], [0.003, 3.561, 4.398], [2.513, 3.558, 4.402], [-7.562, 7.113, 4.402], [-2.51, 3.566, 4.406], [-5.028, 3.569, 4.405], [-1.25, 5.351, 5.639], [-5.037, 6.235, 5.648], [-1.26, 1.782, 5.65], [-3.759, 5.362, 5.657], [-6.301, 5.338, 5.644], [-7.571, 6.216, 5.656], [-0.004, 2.671, 5.659], [-2.498, 6.25, 5.662], [-2.511, 2.68, 5.668], [-7.565, 9.781, 5.67], [-8.823, 8.893, 5.666], [-6.314, 8.887, 5.666], [-1.25, 4.482, 6.889], [-3.775, 8.007, 6.898], [-5.042, 7.127, 6.9], [1.25, 4.457, 6.911], [-3.745, 4.496, 6.92], [-7.585, 7.082, 6.912], [-0.004, 3.571, 6.92], [-8.835, 7.985, 6.924], [2.499, 3.544, 6.934], [-2.5, 3.596, 6.925], [-5.005, 3.603, 6.931], [-6.323, 7.978, 6.939], [-1.236, 5.378, 8.116], [-5.038, 6.242, 8.106], [-6.289, 5.324, 8.111], [-1.26, 1.802, 8.166], [-3.717, 5.438, 8.172], [-7.607, 6.146, 8.167], [1.227, 1.765, 8.186], [-0.004, 2.659, 8.193], [-2.502, 2.684, 8.198], [-7.587, 9.735, 8.212], [-2.457, 6.302, 8.211], [-6.357, 8.832, 8.242], [-1.207, 4.49, 9.311], [1.244, 4.449, 9.348], [-7.723, 7.026, 9.369], [-3.623, 4.57, 9.385], [-8.888, 7.952, 9.391], [2.448, 3.562, 9.388], [0.006, 3.615, 9.42], [-5.349, 6.88, 9.43], [-5.971, 4.683, 9.433], [-2.437, 3.654, 9.45], [-4.842, 3.736, 9.496], [-6.491, 7.812, 9.495], [-4.407, 7.575, 10.131], [-5.664, 5.784, 10.24], [-1.178, 5.312, 10.332], [-7.869, 6.262, 10.528], [-1.203, 1.526, 10.558], [-3.551, 5.27, 10.597], [-8.88, 8.483, 10.684], [0.003, 3.266, 10.744], [-7.645, 10.312, 10.748], [-2.45, 3.392, 10.94], [-4.842, 3.535, 10.95], [-6.46, 7.926, 11.029], [-0.086, 1.075, 11.29], [-3.584, 4.094, 11.45], [-7.103, 6.768, 11.509], [-0.591, 4.607, 12.292], [-4.021, 6.851, 12.538], [-7.539, 9.31, 12.728], [-0.231, 1.424, 13.155], [-7.03, 6.391, 13.189], [-3.612, 4.098, 13.202], [-1.287, 2.279, 14.354], [-2.623, 3.299, 14.396], [-5.214, 8.847, 14.437], [-5.999, 5.649, 14.426], [0.421, 2.595, 14.427], [-1.842, 6.54, 14.429], [-6.257, 7.388, 14.466], [-4.633, 4.719, 14.436], [1.463, 4.077, 14.461], [-8.007, 7.032, 14.51], [-2.869, 5.066, 14.462], [-9.373, 7.965, 14.501], [-0.337, 1.591, 15.667], [-6.981, 6.32, 15.7], [-3.616, 3.997, 15.677], [-7.428, 9.29, 16.565], [-4.043, 6.928, 16.556], [-0.709, 4.568, 16.498], [-0.312, 1.607, 17.337], [-6.991, 6.322, 17.383], [-3.644, 3.977, 17.357], [-1.295, 2.307, 18.588], [-8.003, 7.043, 18.609], [-4.652, 4.682, 18.598], [0.45, 2.645, 18.57], [-6.261, 7.383, 18.629], [-2.91, 5.025, 18.599], [1.484, 4.106, 18.575], [-5.226, 8.846, 18.627], [-1.876, 6.486, 18.594], [-9.359, 8.006, 18.569], [-6.003, 5.632, 18.632], [-2.649, 3.268, 18.604], [-0.277, 1.587, 19.803], [-7.006, 6.335, 19.886], [-3.666, 3.98, 19.836], [-7.41, 9.292, 20.627], [-4.071, 6.93, 20.688], [-0.708, 4.57, 20.598], [-0.263, 1.598, 21.463], [-7.02, 6.312, 21.597], [-3.676, 3.998, 21.508]]}, "structure_relaxed_in_r2scan": {"lattice_angstrom": [[2.518, 3.561, 0.0], [-10.071, 7.121, 0.0], [-0.56, -0.506, 34.763]], "species": ["B", "B", "B", "B", "B", "B", "B", "B", "B", "B", "B", "B", "B", "B", "B", "La", "La", "La", "B", "B", "B", "O", "O", "O", "O", "O", "O", "O", "O", "O", "O", "O", "O", "C", "C", "C", "C", "C", "C", "C", "C", "C", "C", "C", "C", "C", "C", "C", "C", "C", "C", "C", "C", "C", "C", "C", "C", "C", "C", "C", "C", "C", "C", "C", "C", "C", "C", "C", "C", "C", "C", "C", "C", "C", "C", "C", "C", "C", "C", "C", "C", "C", "C", "C", "C", "C", "C", "C", "C", "C", "C", "C", "C", "C", "C", "C", "C", "C", "C", "C", "C", "C", "C", "C", "C", "C", "C", "C", "C", "C", "C", "C", "C", "C", "C", "C", "C", "C", "C", "C", "C", "C", "C", "C", "C", "C", "C", "C", "C", "C", "C", "C", "C", "C", "C", "C", "C", "C", "C", "C", "C", "C", "C", "C", "C", "C", "C", "C", "C", "C", "C", "C", "C", "C", "C", "C", "C", "C", "C", "C", "C", "C", "C", "C", "C", "C", "C", "C", "C", "C", "C", "C", "C", "C", "C", "C", "C", "C", "C", "C", "C", "C", "C", "C", "C", "C", "C", "C", "C", "C", "C", "C", "C", "C", "C", "C", "C", "C", "C", "C", "C", "O", "O", "O", "O", "O", "O", "O", "O", "O", "O", "O", "O", "B", "B", "B", "La", "La", "La", "B", "B", "B", "B", "B", "B", "B", "B", "B", "B", "B", "B", "B", "B", "B", "B", "B", "B", "La", "La", "La", "B", "B", "B", "B", "B", "B", "B", "B", "B", "B", "B", "B", "B", "B", "B", "B", "B", "B", "La", "La", "La", "B", "B", "B"], "cartesian_positions_angstrom": [[1.025, 3.237, -12.146], [-0.733, 2.881, -12.09], [-2.065, 3.826, -12.048], [-2.313, 5.592, -12.021], [-0.499, 1.099, -12.14], [-8.802, 8.576, -12.025], [-3.815, 3.464, -11.991], [-7.229, 5.804, -11.961], [-7.481, 7.593, -11.953], [-4.093, 5.224, -11.933], [-5.722, 7.932, -11.94], [-5.466, 6.154, -11.887], [0.244, 2.219, -10.812], [-2.972, 4.546, -10.733], [-6.548, 6.866, -10.648], [-6.983, 9.982, -10.224], [-0.089, 5.104, -10.215], [-3.466, 7.299, -10.02], [0.349, 2.327, -9.185], [-6.762, 6.538, -8.995], [-2.856, 4.577, -8.926], [-8.794, 8.694, -8.482], [-2.983, 3.257, -8.473], [-6.182, 5.435, -8.431], [-3.898, 5.37, -8.397], [-1.632, 4.938, -8.275], [-0.307, 3.094, -8.224], [-7.639, 6.952, -8.0], [-2.673, 7.212, -7.833], [2.047, 3.886, -7.732], [-6.835, 9.166, -7.668], [-5.308, 7.536, -7.663], [-2.029, 1.682, -7.613], [-2.831, 2.739, -7.208], [1.22, 1.853, -7.017], [-1.51, 5.448, -6.997], [-3.873, 5.568, -6.981], [-7.74, 9.919, -6.942], [-0.052, 2.574, -6.949], [-6.189, 5.513, -6.921], [-5.882, 8.625, -6.906], [-0.977, 1.395, -6.915], [-2.654, 6.363, -6.84], [-7.443, 6.225, -6.836], [-5.063, 6.422, -6.769], [-2.565, 3.58, -5.819], [-1.314, 4.465, -5.774], [-3.823, 4.492, -5.736], [-0.049, 3.542, -5.727], [-8.793, 7.988, -5.726], [-7.53, 7.132, -5.641], [-6.261, 4.502, -5.633], [-5.058, 3.61, -5.601], [1.278, 4.354, -5.607], [-7.511, 10.614, -5.605], [-6.254, 8.005, -5.585], [-5.0, 7.16, -5.519], [-2.538, 2.663, -4.485], [-1.277, 5.337, -4.448], [-0.023, 2.664, -4.436], [1.255, 1.776, -4.435], [-1.272, 1.766, -4.423], [-3.766, 5.349, -4.414], [-2.517, 6.245, -4.393], [-7.537, 9.766, -4.382], [-6.281, 5.376, -4.388], [-7.55, 6.246, -4.382], [-6.286, 8.908, -4.377], [-5.012, 6.237, -4.354], [-7.553, 7.121, -3.147], [-6.294, 8.011, -3.147], [-2.518, 7.121, -3.147], [-3.777, 4.451, -3.147], [-5.036, 7.121, -3.147], [-3.777, 8.011, -3.147], [-2.518, 3.561, -3.147], [-1.259, 4.451, -3.147], [-7.553, 10.682, -3.147], [-8.812, 8.011, -3.147], [0.0, 3.561, -3.147], [-1.259, 0.89, -3.147], [-6.294, 8.902, -1.888], [-7.553, 6.231, -1.888], [-3.777, 5.341, -1.888], [-2.518, 6.231, -1.888], [-6.294, 5.341, -1.888], [-5.036, 6.231, -1.888], [-1.259, 5.341, -1.888], [-2.518, 2.67, -1.888], [-8.812, 8.902, -1.888], [-7.553, 9.792, -1.888], [-1.259, 1.78, -1.888], [0.0, 2.67, -1.888], [-7.553, 7.121, -0.629], [-6.294, 8.011, -0.629], [-2.518, 7.121, -0.629], [-3.777, 4.451, -0.629], [-5.036, 7.121, -0.629], [-3.777, 8.011, -0.629], [-2.518, 3.561, -0.629], [-1.259, 4.451, -0.629], [-7.553, 10.682, -0.629], [-8.812, 8.011, -0.629], [0.0, 3.561, -0.629], [1.259, 4.451, -0.629], [-6.294, 8.902, 0.629], [-7.553, 6.231, 0.629], [-3.777, 5.341, 0.629], [-2.518, 6.231, 0.629], [-6.294, 5.341, 0.629], [-5.036, 6.231, 0.629], [-1.259, 5.341, 0.629], [-2.518, 2.67, 0.629], [-8.812, 8.902, 0.629], [-7.553, 9.792, 0.629], [-1.259, 1.78, 0.629], [0.0, 2.67, 0.629], [-7.553, 7.121, 1.888], [-6.294, 8.011, 1.888], [-2.518, 7.121, 1.888], [-3.777, 4.451, 1.888], [-5.036, 7.121, 1.888], [-3.777, 8.011, 1.888], [-2.518, 3.561, 1.888], [-1.259, 4.451, 1.888], [-7.553, 10.682, 1.888], [-8.812, 8.011, 1.888], [0.0, 3.561, 1.888], [1.259, 4.451, 1.888], [-6.294, 8.902, 3.147], [-7.553, 6.231, 3.147], [-3.777, 5.341, 3.147], [-2.518, 6.231, 3.147], [-6.294, 5.341, 3.147], [-5.036, 6.231, 3.147], [-1.259, 5.341, 3.147], [-2.518, 2.67, 3.147], [-8.812, 8.902, 3.147], [-7.553, 9.792, 3.147], [-1.259, 1.78, 3.147], [0.0, 2.67, 3.147], [-1.254, 4.457, 4.399], [1.259, 4.453, 4.407], [-3.769, 4.459, 4.406], [-5.035, 7.122, 4.402], [-3.776, 8.015, 4.403], [-6.301, 8.003, 4.412], [-8.82, 8.008, 4.408], [0.003, 3.562, 4.406], [2.513, 3.555, 4.411], [-7.564, 7.116, 4.405], [-2.511, 3.568, 4.407], [-5.03, 3.57, 4.408], [-1.245, 5.351, 5.648], [-5.038, 6.232, 5.652], [-1.255, 1.781, 5.664], [-3.762, 5.361, 5.662], [-6.298, 5.336, 5.658], [-7.57, 6.211, 5.658], [-0.001, 2.673, 5.671], [-2.498, 6.247, 5.668], [-2.508, 2.682, 5.669], [-7.567, 9.778, 5.677], [-8.824, 8.888, 5.671], [-6.316, 8.885, 5.681], [-1.245, 4.474, 6.894], [-3.77, 8.001, 6.905], [-5.041, 7.126, 6.902], [1.258, 4.451, 6.918], [-3.743, 4.492, 6.924], [-7.589, 7.071, 6.921], [0.004, 3.568, 6.935], [-8.828, 7.987, 6.929], [2.507, 3.541, 6.941], [-2.499, 3.588, 6.938], [-5.002, 3.596, 6.942], [-6.33, 7.967, 6.949], [-1.229, 5.368, 8.12], [-5.027, 6.24, 8.115], [-6.293, 5.324, 8.119], [-1.256, 1.799, 8.158], [-3.713, 5.418, 8.18], [-7.612, 6.148, 8.176], [1.228, 1.766, 8.185], [-0.004, 2.658, 8.208], [-2.495, 2.681, 8.216], [-7.588, 9.738, 8.224], [-2.454, 6.289, 8.224], [-6.356, 8.833, 8.25], [-1.21, 4.484, 9.324], [1.248, 4.457, 9.344], [-7.716, 7.036, 9.374], [-3.619, 4.56, 9.401], [-8.884, 7.966, 9.384], [2.455, 3.573, 9.403], [0.01, 3.614, 9.449], [-5.342, 6.876, 9.436], [-5.97, 4.676, 9.44], [-2.436, 3.644, 9.471], [-4.843, 3.726, 9.508], [-6.476, 7.812, 9.495], [-4.408, 7.573, 10.136], [-5.668, 5.787, 10.238], [-1.175, 5.329, 10.313], [-7.869, 6.268, 10.526], [-1.196, 1.58, 10.518], [-3.558, 5.283, 10.594], [-8.86, 8.531, 10.644], [0.015, 3.32, 10.781], [-7.627, 10.364, 10.763], [-2.445, 3.416, 10.973], [-4.851, 3.55, 10.962], [-6.453, 7.925, 11.023], [-0.084, 1.152, 11.286], [-3.59, 4.125, 11.468], [-7.116, 6.778, 11.532], [-0.616, 4.691, 12.296], [-4.076, 6.914, 12.575], [-7.501, 9.32, 12.711], [-0.237, 1.483, 13.121], [-7.034, 6.419, 13.197], [-3.625, 4.129, 13.207], [-1.293, 2.335, 14.341], [-2.616, 3.338, 14.402], [-5.236, 8.862, 14.465], [-6.002, 5.674, 14.47], [0.43, 2.661, 14.407], [-1.85, 6.563, 14.437], [-6.262, 7.441, 14.484], [-4.638, 4.757, 14.467], [1.452, 4.12, 14.432], [-8.02, 7.077, 14.523], [-2.862, 5.116, 14.464], [-9.375, 8.011, 14.485], [-0.333, 1.634, 15.658], [-7.0, 6.36, 15.734], [-3.61, 4.032, 15.697], [-7.439, 9.329, 16.54], [-4.058, 6.996, 16.52], [-0.712, 4.616, 16.479], [-0.313, 1.648, 17.314], [-7.001, 6.369, 17.393], [-3.648, 4.021, 17.36], [-1.304, 2.354, 18.576], [-8.015, 7.09, 18.626], [-4.657, 4.727, 18.609], [0.453, 2.696, 18.556], [-6.261, 7.436, 18.638], [-2.907, 5.079, 18.609], [1.471, 4.14, 18.558], [-5.238, 8.88, 18.64], [-1.885, 6.522, 18.606], [-9.362, 8.046, 18.562], [-6.004, 5.671, 18.644], [-2.646, 3.307, 18.611], [-0.294, 1.635, 19.794], [-7.011, 6.379, 19.898], [-3.658, 4.016, 19.856], [-7.434, 9.349, 20.71], [-4.079, 6.987, 20.769], [-0.7, 4.609, 20.658], [-0.281, 1.639, 21.434], [-7.014, 6.364, 21.573], [-3.671, 4.038, 21.518]]}}], "notes_on_the_results": {"notes": ["the search could add or remove atoms at the chemical potentials given, as if from a reservoir, and the interface energy includes what that gained; had the two crystals been their only source, with pure elements left over, the same cells would give −1.98 J/m², or less if those elements reacted in turn"]}, "run_times": ["structure search with the learned potential PET-MAD, 2 runs (128 to 264 atoms): 1,147 to 1,998 s each on 16 vCPUs (AMD EPYC).", "r²SCAN relaxation in our DFT code (264 atoms): 947 s on 16 vCPUs (AMD EPYC).", "r²SCAN single point in our DFT code (264 atoms): 888 s on 16 vCPUs (Intel Xeon)."]}